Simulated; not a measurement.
{"formula": "CsCu2Cl3", "space_group": "Cmcm", "property": "spin–orbit splittings at the band edges", "method": {"name": "r²SCAN with spin–orbit coupling", "program": "dft", "known_error": "In our tests on 11 semiconductors with no atom heavier than tellurium, r²SCAN's split-off energies were typically 5% under the measured ones (in Carrier and Wei, arXiv:cond-mat/0403409), while its gaps are usually too narrow, and its spin splittings have had only one test against measurement (Sakano et al., arXiv:1205.3005)."}, "notes": ["The bands, and so the gap, were made self-consistent with spin–orbit coupling, with no atom moved.", "The crystal has an inversion, which with time reversal keeps every level twofold, so no band's spins are split.", "The remaining notes are on the crystal's structure and ground state.", "A real form can lie above another if it is made at high pressure or temperature. DFT can also misrank two forms, as r²SCAN puts rutile above anatase, and hcp Co above bcc.", "r²SCAN binds monovalent Cu in halides too weakly against divalent Cu and the metal, by 0.3 to 0.5 eV for each Cu atom in our tests against measurement. So it makes the real CuCl, CuBr and CuI unstable, and halides with less Cu too stable.", "r²SCAN+rVV10 puts Cu's and Ag's filled d levels too high, so such a compound's gap is typically 1 to 2 eV too narrow, and can close."], "caution": "The crystal's structure or ground state is in some doubt; see the notes after the results.", "values": {"r²SCAN_gap_without_the_coupling_eV": 2.34, "r²SCAN_gap_with_the_coupling_eV": 2.32, "valence_top_at": "Γ", "conduction_bottom_at": "Γ", "valence_spin_splitting_meV": 0, "valence_spin_splitting_coefficient_α_eV_Å": 0, "conduction_spin_splitting_meV": 0, "conduction_spin_splitting_coefficient_α_eV_Å": 0}, "measured": ["Measured on CsCu2Cl3 (Cmcm): optical gap 4.33 eV (film, 90 K, optical absorption)."], "structure": {"cell": {"a": 9.677, "b": 11.539, "c": 5.308}, "sites": [["Cs", "4c", 0, 0.1798, 0.25], ["Cu", "8e", 0.3352, 0, 0], ["Cl", "4c", 0, 0.6112, 0.25], ["Cl", "8g", 0.2177, 0.8745, 0.25]], "relaxed_in": "r²SCAN+rVV10", "starting_structure": "a measured one from the Crystallography Open Database"}, "ground_state": {"method": "r²SCAN+rVV10", "program": "dft", "energy_above_hull_meV_per_atom": 32, "magnetic_order": "none"}, "notes_on_the_results": {"notes": ["Without the coupling, neither edge is a threefold level that lies clear of the other bands, so no split-off energy is given.", "The remaining notes are on the crystal's structure and ground state.", "Its volume ends 6% smaller than in the measured structure from which it began, which is beyond the usual error.", "The crystal lies 32 meV per atom above another structure of this formula, one built by analogy with a form of CsCu₂BrCl₂, in space group P-1."]}, "run_times": {"this_property": ["r²SCAN single point, 2 runs (12 atoms): 9 s (32 k-points) and 21 s (128 k-points) on 4 vCPUs (AMD EPYC).", "r²SCAN single point with band energies, 2 runs (12 atoms, 32 k-points): 10 s (bands at 4 k-points) and 27 s (bands at 56 k-points) on 4 vCPUs (AMD EPYC).", "r²SCAN+SOC single point with band energies (12 atoms, 32 k-points, with a search for the band edges over many further k-points): 18 s on 16 vCPUs (AMD EPYC).", "Together these used 9.3 vCPU-minutes."]}}